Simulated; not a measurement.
{"formula": "Rb2NaAl6F21", "space_group": "C2", "property": "point defect", "of": {"defect": "V on Al's site", "site": ["Al", "4c", 0.1867, 0.2156, 0.3099]}, "method": {"name": "r²SCAN supercell at one k-point, searched from several starting structures in PBEsol, relaxed in VASP, given its energies by single points in our DFT code, corrected for its size, and set against HSE06's band edges", "program": "VASP 6.6.1 for the supercells' structures, with our DFT code for their energies, our DFT code for the band edges and the permittivity, and pydefect 0.10.1 for the correction", "known_error": "Twenty-nine levels of Ti to Cu, nearly all in tetrahedral semiconductors, were 0.2 eV from measured ones on average, but both in gaps of over 3.5 eV were 0.8 too high; formation energies were 0.5 eV off for Schottky and Frenkel pairs, nearly all in halides, and a like calculation of neutral oxygen vacancies was 0.8 eV off. All those tests but the oxygen vacancies' had VASP's energies for the supercells, and not our DFT code's. The cells weren't relaxed again in our DFT code, which would usually change the energies only slightly. A capture's relaxation and emission peak are more sensitive to that."}, "notes": ["The remaining notes are on the crystal's structure and ground state.", "The gap of a halide in r²SCAN is typically 25 to 35% too narrow, by our tests."], "caution": "Some of these results are doubtful; see the notes after them.", "values": {"host_band_gap_eV": 9.56, "stable_charges": [2, 1, 0, -1], "transition_levels": [{"charges": "+2/+1", "above_valence_band_eV": 1.44, "below_conduction_band_eV": 8.12}, {"charges": "+1/0", "above_valence_band_eV": 3.85, "below_conduction_band_eV": 5.72}, {"charges": "0/-1", "above_valence_band_eV": 6.91, "below_conduction_band_eV": 2.66}], "formation_energy_with_fermi_level_at_valence_band_top_eV": {"+2": -5.07, "+1": -3.62, "0": 0.22, "-1": 7.13}, "formation_energy_with_fermi_level_in_mid_gap_eV": 0.22, "growth_for_these_energies": {"favours_the_defect": "most", "chemical_potentials_from_elements_at_0_K_eV": {"V": -2.12, "Al": -4.44}, "in_equilibrium_with": ["solid Rb₂NaAl₃F₁₂ from the Materials Project", "solid Rb₂NaV₃F₁₂ from OQMD"]}, "unpaired_electrons": {"+2": 0, "+1": 1, "0": 2, "-1": 3}, "capture_of_a_carrier": {"charge_before": 1, "captures": "electron", "zero_phonon_line_eV": 5.72, "relaxation_energy_eV": 1.63, "mean_phonon_energy_meV": 80, "huang_rhys_factor": 20.4, "classical_barrier_to_nonradiative_capture_eV": 2.56, "emission_peak_if_radiative_eV": 4.09, "emission_width_at_300_K_eV": 0.89}}, "structure": {"cell": {"a": 12.044, "b": 6.976, "c": 10.148, "beta": 113.19}, "sites": [["Rb", "4c", 0.1369, 0, 0.9066], ["Na", "2a", 0, 0.4787, 0], ["Al", "4c", 0.0635, 0.4653, 0.6909], ["Al", "4c", 0.1867, 0.7162, 0.3069], ["Al", "4c", 0.1867, 0.2156, 0.3099], ["F", "2b", 0, 0.5127, 0.5], ["F", "4c", 0.0347, 0.6492, 0.2863], ["F", "4c", 0.0525, 0.2841, 0.3395], ["F", "4c", 0.1076, 0.224, 0.1252], ["F", "4c", 0.1231, 0.4226, 0.8757], ["F", "4c", 0.1454, 0.9649, 0.3118], ["F", "4c", 0.1401, 0.7172, 0.12], ["F", "4c", 0.1603, 0.2835, 0.6642], ["F", "4c", 0.1754, 0.6498, 0.7119], ["F", "4c", 0.2305, 0.7047, 0.4989], ["F", "4c", 0.2308, 0.4658, 0.3133]], "relaxed_in": "r²SCAN", "starting_structure": "a calculated one from the Open Quantum Materials Database"}, "ground_state": {"method": "r²SCAN", "program": "our DFT code", "energy_above_hull_meV_per_atom": 1, "magnetic_order": "none"}, "notes_on_the_results": {"notes": ["By its imaginary polar vibration the perfect crystal would distort at 0 K, and these numbers are for the undistorted form.", "Charges from +2 to −2 were calculated, in a supercell of 90 atoms whose images lie 10.1 Å apart. There, at one mean-value k-point, away from Γ, VASP relaxed 30 defect structures with PBEsol, and then, with r²SCAN, the best at each charge that the defect held. A relaxation stops, often at its first step in the second functional, once it is predicted to gain under 4 meV more in the first or 8 meV in the second, and that gain is counted. One that runs out of steps may have up to 50 meV left. The size correction (after Kumagai and Oba) uses a static permittivity taken as 4.8 to 11.7 by axis. In our DFT code's perturbation theory with r²SCAN a polar vibration is imaginary, at 25i cm⁻¹, so the crystal has no static permittivity of its own, and that vibration is taken as real and very soft. Of three sites it is on the one that is lowest at a charge of +2, by 0.03 and 0.07 eV in PBEsol. Its other charges were started only there, and on another site its levels may differ.", "Aligned by the mean electrostatic potential, HSE06's valence-band top lies 1.14 eV below r²SCAN's, and its conduction-band bottom 0.19 eV above r²SCAN's, whose gap is 8.24 eV with the supercell's settings. Unless it is said below, a deep level stays put while those edges move, so its depth changes by that edge's shift.", "The formation energies and levels are from single points in our DFT code with r²SCAN, at the same k-point, on the structures that VASP relaxed: the perfect cell's and the defect's at charges of +2, +1, 0, −1 and −2. The elements' energies are our DFT code's too, as the chemical potentials are. The structures, the spins, the orbitals that decide which states count and the relaxation that follows a capture are VASP's. So are r²SCAN's own gap and band edges above, and the energy by which the perfect crystal traps a carrier, which therefore compares only roughly with the energies here.", "At a charge of +2, it has 6 F at 1.74 to 1.80 Å, where Al had 6 F at 1.74 to 1.82 Å. At a charge of +1, with one unpaired electron and 90% of the atoms' spin on one V, it has 6 F at 1.76 to 1.88 Å, where Al had 6 F at 1.74 to 1.82 Å. At a charge of 0, with two unpaired electrons and 98% of the atoms' spin on one V, it has 6 F at 1.86 to 1.95 Å, where Al had 6 F at 1.74 to 1.82 Å. At a charge of −1, with three unpaired electrons and 98% of the atoms' spin on one V, it has 6 F at 2.01 to 2.05 Å, where Al had 6 F at 1.74 to 1.82 Å.", "These energies put the crystal 1 meV per atom above its competing phases of other formulas, which is within the functional's error, so it is taken as level with them, which narrows the chemical potentials' range or fixes them.", "At a charge of +1 the defect can capture an electron from the conduction-band bottom, which frees 5.72 eV. The atoms then move, by 2.7 amu^½ Å in mass-weighted distance, and give 1.63 eV to phonons, so the emission peaks at 4.09 eV. Of that relaxation, 0.73 eV is the correction for the cell's size, mostly for the ions' polarisation beyond it. The motion and its forces are only those within the cell. By the forces that set off that motion, the phonons' mean energy is 80 meV, and so the Huang–Rhys factor is 20. That makes the band 0.85 eV wide at half its height in the cold, and 0.89 eV at 300 K. The two states' parabolas cross 2.6 eV up, which is the classical barrier to capture without light. Any error in HSE06's gap passes into these energies. Stiff modes rule the phonons' mean energy, so the Huang–Rhys factor is a lower bound. This isn't the light of a transition within V's own d or f shells, which wasn't calculated. In our tests in GaN, this method's emission peaks were 0.15 to 0.9 eV too low.", "At a charge of −2 at least one starting structure didn't settle, or rearranged the whole cell, and is left out. Where V has a partly filled d or f shell, its levels are less sure, since r²SCAN misplaces such a shell.", "With the Fermi level at the valence-band top, the formation energy is 20.28 eV at a charge of −2. By these runs that charge is never stable, and in a larger cell the defect may not keep it.", "F₂ is taken as no richer than at 1000 K and 1 bar, and all else is at 0 K. With the Fermi level less than 3.62 eV above the valence-band top, or less than 2.44 eV below the conduction-band bottom, its energy is below zero, so it would form until it had pushed the Fermi level back.", "By this method, the last hole at a charge of +2 is bound hardly more deeply, if at all, than one that traps itself in the perfect crystal, which gains 1.97 eV with its self-interaction avoided. So it may belong or pass to the host, and that charge may not be stable. Only the nearest neighbours are listed, so longer bonds may be left out. HSE06 often makes so wide a gap too narrow, by a few tenths of an eV or, in the widest, by over 2 eV, so levels may lie further from one edge or both than is given, and one just inside the true gap may be missed. The edges' error also passes into the formation energies of charged states, and of those with a shallow or localised carrier."]}, "run_times": {"this_property": ["Our DFT code, r²SCAN single point (30 atoms, 24 k-points): 16 s on 4 vCPUs (Intel Xeon).", "Our DFT code, HSE06 single point with band energies (30 atoms, 15 k-points, bands at 1 k-point): 95 s on 16 vCPUs (Intel Xeon).", "Our DFT code, r²SCAN single point with band energies (30 atoms, 63 k-points, bands at 4 k-points): 8 s on 16 vCPUs (AMD EPYC).", "Our DFT code, r²SCAN DFPT Γ-point phonons, permittivity and Born charges with their ground state (30 atoms, 24 k-points, further k-points of its own for the field's response): 1.7 min on 16 vCPUs (Intel Xeon).", "pydefect, finite-size charge corrections, 28 runs: 2 to 3 s each on 4 vCPUs, summing to 64 s.", "Our DFT code, r²SCAN single point, 6 runs (90 atoms, 1 k-point): from 20 s to 93 s (spin-polarised) on 4 vCPUs (Intel Xeon), summing to 5.1 min.", "Its runs, timed or not, include those on the perfect crystal, and any on an element, but not those behind its hull of competing phases."]}}